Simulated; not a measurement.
{"formula": "(NH4)2NaInF6", "space_group": "Fm-3m", "property": "surface energy and band edges", "of": {"face": "(1 1 0)", "termination": "2 F, with 2 H at 0.64 Å beneath it as cut"}, "method": {"name": "r²SCAN on a slab, with HSE06 for the band edges that are marked so", "program": "dft", "known_error": "In our tests on ten faces, ionisation energies were on average 0.4 eV off in HSE06 and 0.8 in r²SCAN, and up to 1.1 and 1.7 too low (MgO), and seven faces' affinities 0.3 and 0.4 eV off on average, and up to 0.9 and 1.2; the surface energy is untested."}, "notes": ["The band edges are the crystal's own, and leave out the face's states in the gap.", "The cut parts a slightly buckled plane of atoms, and a face that ends in the whole plane can have very different values.", "The cut breaks 7.7 Na–F (2.20 Å) bonds per nm², for the two new faces together.", "The slab is bare and stoichiometric. A learned potential (PET-OMat) chose its cut and starting positions, from which r²SCAN relaxed it, with its middle held. A reconstruction may have been missed.", "The remaining notes are on the crystal's structure and ground state.", "The gap in r²SCAN is typically 20 to 30% too narrow, by our tests."], "caution": "Some of these results are doubtful; see the notes after them.", "structure": {"cell": {"a": 8.571}, "sites": [["Na", "4a", 0, 0, 0], ["In", "4b", 0.5, 0.5, 0.5], ["N", "8c", 0.25, 0.25, 0.25], ["H", "32f", 0.1812, 0.1812, 0.1812], ["F", "24e", 0.2569, 0, 0]], "relaxed_in": "r²SCAN", "starting_structure": "a calculated one from the Materials Project", "slab": {"atoms": 108, "thickness_A": 18.2, "surface_cell": {"a": 6.06, "b": 8.57, "gamma": 90.0}}}, "values": {"surface_energy_J_per_m2": null, "ionisation_energy_eV": 8.9, "electron_affinity_eV": 2.72, "ionisation_energy_hse06_eV": 9.96, "electron_affinity_hse06_eV": 2.38, "gap_at_face_eV": 5.52, "filled_surface_states_above_valence_top_eV": 0.66, "tensile_surface_stress_averaged_over_directions_N_per_m": -0.2, "outer_atoms_move_out_from_slab_middle_A": {"F": -0.19}}, "ground_state": {"method": "r²SCAN", "program": "dft", "energy_above_hull_meV_per_atom": 7, "magnetic_order": "none"}, "notes_on_the_results": {"notes": ["Relaxed in a learned potential, the crystal would itself distort in this face's cell. That may have lowered the surface energy by up to 0.25 J/m², so it isn't given as a value. The slab's free planes may have distorted too, so its other values are less sure.", "Hydrogen atoms well under the face turn as it relaxes, so a thicker slab may have a lower surface energy, and a thinner slab gives 0.43 J/m².", "The gap is wider than any in our tests, so the band edges may be off by more than in those.", "The surface stress isn't converged with thickness: a thinner slab gives 0.1 N/m."]}, "run_times": {"this_property": ["The learned potential PET-OMat, first guess at the structure, which DFT may not use (18 atoms): 11 s on 4 vCPUs (AMD EPYC).", "The learned potential PET-OMat, screening and relaxations of candidate slabs, 3 runs (at most 128 atoms): from 7.0 min (1 face) to 24 min (7 faces) on 16 vCPUs (AMD EPYC), summing to 42 min.", "r²SCAN relaxation in a fixed cell, 5 runs (cell with vacuum): from 20 s (72 atoms, 6 k-points, 6 steps) to 80 s (162 atoms, 4 k-points, 10 steps) on 16 vCPUs (AMD EPYC), summing to 3.3 min.", "r²SCAN single point, 5 runs (cell with vacuum): from 18 s (72 atoms, 12 k-points) to 31 s (162 atoms, 6 k-points) on 16 vCPUs (AMD EPYC), summing to 1.9 min.", "r²SCAN single point, 4 runs: from 8 s (18 atoms, 96 k-points) to 26 s (72 atoms, 4 k-points, cell with vacuum) on 4 vCPUs (AMD EPYC), summing to 58 s.", "r²SCAN single point with band energies, 2 runs (cell with vacuum): 39 s (108 atoms, 12 k-points, bands at 16 k-points) and 86 s (162 atoms, 6 k-points, bands at 17 k-points) on 16 vCPUs (AMD EPYC).", "r²SCAN single point with band energies, 2 runs (18 atoms, bands at 1 k-point): 4 s (3×3×3 k-mesh) and 4 s (4×4×4 k-mesh) on 4 vCPUs (AMD EPYC).", "HSE06 single point with band energies (18 atoms, 3×3×3 k-mesh, bands at 2 k-points): 9 s on 16 vCPUs (AMD EPYC).", "HSE06 single point (72 atoms, 4 k-points, cell with vacuum): 48 s on 16 vCPUs (AMD EPYC).", "Together these used 13 vCPU-hours.", "These runs were for 3 cuts of its faces together."]}}